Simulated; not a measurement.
{"formula": "Ag6SbO6", "space_group": "P-31c", "property": "electric field gradients and quadrupole couplings", "method": {"name": "r²SCAN", "program": "dft", "known_error": "In our tests on 74 crystals, none a known magnet or with a U, 83 quadrupole couplings lay typically 10% from the measured ones, but small ones can be far off, and in four salts with nearly degenerate d orbitals Fe's Mössbauer splittings were mostly 1.6 to 3 times too large."}, "notes": ["The gradients are for atoms at rest. Vzz is the tensor's principal value of largest size. A coupling is the size of eQVzz/h, for the isotope's tabulated quadrupole moment Q (Stone, IAEA, INDC(NDS)-0833, 2021). A site's number counts its element's sites in the structure's order.", "Spin–orbit coupling is left out, which can move the gradients at and beside Sb. In our tests it moved some heavy elements' by next to nothing, and Bi's in Bi₂Se₃ by over half.", "The gradients are those of the magnetic state, whose order, uneven filling of the orbitals or slight distortion can give a site a gradient or an asymmetry that the structure's symmetry forbids. Where it makes a site's atoms differ, the largest is given. An NQR line leaves out the hyperfine field of that order, which would split it.", "The remaining notes are on the crystal's structure and ground state.", "Without a U, r²SCAN can turn an insulating oxide or halide with moments into a metal.", "r²SCAN can give a metal moments that are too large, or that the real one lacks, and can choose the wrong order."], "caution": "Some of these results are doubtful; see the notes after them.", "values": {"sites": {"Ag1": {"Vzz_1e21_V_per_m2": 2.61, "asymmetry": 0.0}, "Ag2": {"Vzz_1e21_V_per_m2": 15.0, "asymmetry": 0.0}, "Ag3": {"Vzz_1e21_V_per_m2": -16.9, "asymmetry": 0.04}, "Sb": {"Vzz_1e21_V_per_m2": -0.93, "asymmetry": 0.0, "Vzz_axis": "along c", "isotope": "121Sb", "quadrupole_coupling_size_MHz": 12.2, "highest_NQR_line_MHz": 3.65}, "O": {"Vzz_1e21_V_per_m2": 6.38, "asymmetry": 0.54, "isotope": "17O", "quadrupole_coupling_size_MHz": 3.95, "highest_NQR_line_MHz": 1.13}}}, "structure": {"cell": {"a": 5.872, "c": 12.334}, "sites": [["Ag", "2c", "1/3", "2/3", 0.25], ["Ag", "4e", 0, 0, 0.1188], ["Ag", "6g", 0.5, 0, 0], ["Sb", "2d", "2/3", "1/3", 0.25], ["O", "12i", 0.0412, 0.3958, 0.6583]], "relaxed_in": "r²SCAN", "starting_structure": "a guess, made by putting other elements into another crystal's structure, and relaxing or resizing it with learned potentials"}, "ground_state": {"method": "r²SCAN", "program": "dft", "energy_above_hull_meV_per_atom": 0, "magnetic_order": "ferromagnetic", "kind_of_order_is_decided_in_this_method": false}, "notes_on_the_results": {"notes": ["By Löwdin's projections, Sb's p orbital along the axis of Vzz holds 0.61 electrons, and the two across it 0.60 each on average. These counts move charge from anions to cations, so they compare only between sites with like neighbours, and to about 0.03 electron. In our tests an imbalance of under 0.2 electron followed the gradient poorly.", "At Ag1, Ag2, Ag3 and O, a coarser mesh of k-points may change the gradient by up to a quarter, or by 0.04 × 10²¹ V/m² where it is small.", "The remaining notes are on the crystal's structure and ground state.", "The magnetic order is undecided, since the lowest states are too close to rank with confidence.", "The Ag ions lie on a symmetry axis and, by a rough count from the net moment, may have their d level partly filled. Uniform strains that split it led to no clearly lower state, but no run started from a Jahn–Teller distortion that alternates from ion to ion. So r²SCAN could have missed a gap that needs such a distortion, or an order of the orbitals or charges."]}, "run_times": {"this_property": ["r²SCAN single point with electric field gradients, 2 runs (26 atoms, spin-polarised): 47 s (324 k-points) and 64 s (196 k-points) on 16 vCPUs.", "r²SCAN single point (26 atoms, 324 k-points, spin-polarised): 86 s on 16 vCPUs (Intel Xeon).", "Together these used 53 vCPU-minutes."]}}